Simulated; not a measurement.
{"formula": "Ni3Cu", "space_group": "I4/mmm", "property": "Bader charges", "method": {"name": "r²SCAN, with Bader's analysis of the density", "program": "our DFT code", "known_error": "In our tests on over 100 crystals, our DFT code's and VASP's mean charges of an element differed by 0.01 e in the median, and by about 0.3 e at most, in perchlorates, where our DFT code's match a calculation with all the electrons."}, "notes": ["A Bader charge is not an oxidation state: in a salt it's usually smaller, and in an alloy it also counts how the atoms share the space.", "Our own script averages the atoms' charges, and gives any maximum of the density on a bond between two like atoms of a non-metal or metalloid to those atoms.", "Electrons between the atoms, as in an electride, count as an atom's unless the density has a maximum there.", "The remaining notes are on the crystal's structure and ground state.", "r²SCAN can give a metal moments that are too large, or that the real one lacks, and can choose the wrong order."], "caution": "The crystal's structure or ground state is in some doubt; see the notes after the results.", "values": {"mean_charges_e": {"Ni": -0.01, "Cu": 0.03}, "mean_basin_volumes_Å3": {"Ni": 10.8, "Cu": 10.5}}, "structure": {"cell": {"a": 3.507, "c": 6.966}, "sites": [["Ni", "2a", 0, 0, 0], ["Ni", "4d", 0, 0.5, 0.25], ["Cu", "2b", 0, 0, 0.5]], "relaxed_in": "r²SCAN", "starting_structure": "a calculated one from the Materials Project"}, "ground_state": {"method": "r²SCAN", "program": "our DFT code", "energy_above_hull_meV_per_atom": 41, "magnetic_order": "ferromagnetic"}, "notes_on_the_results": {"notes": ["The remaining notes are on the crystal's structure and ground state.", "Another structure of this formula, one from Alexandria in space group R-3m, lies 15 meV per atom below the crystal."]}, "run_times": {"this_property": ["Our DFT code, r²SCAN single point with Bader charges (4 atoms, 4,800 k-points, spin-polarised): 86 s on 4 vCPUs (AMD EPYC)."]}}